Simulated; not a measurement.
{"molecule": "RuO3F2", "what": "The cross section and rate for the ionisation of difluorotrioxoruthenium by electrons, with its polarisability, in the gas", "formula": "F2O3Ru", "about": "Each species is calculated as one molecule in vacuum, in its lowest form found. Molecules are chosen to fill series, and some have never been made.", "series": ["The ions of RuOₙF2, in the gas", "The ions of RuO3Fₙ, in the gas"], "method": {"structure": "The lowest form found of the neutral, a singlet, from starts that the learned potential OrbMol-v2 proposed. It was relaxed in ωB97X-D3(BJ), in PySCF.", "cross_section": "The binary-encounter-Bethe (BEB) model of Kim and Rudd (Phys. Rev. A 50, 3954), a formula with no fitted constant, on the binding and kinetic energies of Hartree–Fock orbitals from PySCF 2.15.1. Those are in def2-TZVP. The level with the largest share (48%) of the orbital that ωB97X-D3(BJ)'s ion lacks is moved to ωB97M-V's vertical ionisation energy, as is any that lies above that, and the others keep Hartree–Fock's energies, which are often too deep. The rates depend strongly on those levels, so they're rougher than the peak. It's the total over all the ions that a collision gives, but leaves out excitation followed by autoionisation. Orbitals of like energies are listed together. Atoms beyond Ne have that basis uncontracted, and SBKJC core potentials, after Huo and Kim (Chem. Phys. Lett. 319, 576). Ionisation from those cores is left out.", "on_G₀W₀'s_levels": "The same sum, on ωB97X-D3(BJ)'s orbitals in that basis, with their binding energies from PySCF's G₀W₀ (density-fitted, by analytic continuation), and with no level moved. Each estimates a band of the photoelectron spectrum, without spin–orbit coupling, though beyond about 20 eV a real band often breaks up into satellites. Levels that DFT puts deeper than 40 eV only keep DFT's energies, and are marked so. A level's make-up is Löwdin's, in the free atoms' orbitals. Each spin has levels of its own, which only roughly stand for the ion's multiplets.", "dipole_and_polarisability": "ωB97M-V without its VV10 term, in PySCF, with all electrons in x2c-TZVPPall and diffuse functions. The polarisability is the electronic part alone, from the dipole in small static fields."}, "checks_against_measurements": ["On 1 measured peak cross section of a transition metal's compound, BEB on Hartree–Fock's levels is off by 0.30 Å² (2.0%), but that is too few to judge. BEB on G₀W₀'s levels is off by 9.7%.", "The rates, and the cross sections away from the peak, aren't checked.", "On 23 measured first photoelectron bands of transition metals' compounds (mostly closed shells), G₀W₀ is off by a mean of 0.25 eV (2.6%) and at most 0.7 eV, which passes the limit of 5% that was set beforehand. Their deeper levels aren't checked.", "On 16 measured polarisabilities (of hydrides, halides, three metallocenes and OsO4), ωB97M-V is off by a mean of 0.31 Å³ (3.6%), which passes the limit of 6% that was set beforehand, as do its trends. It had no case like this one, so this counts as unchecked."], "doubts": ["Some of these results are doubtful; see the notes after them."], "vertical_ionisation_energy_eV": {"ωB97M-V": 13.07, "PBE0-D3(BJ)": 12.86, "r²SCAN-D4": 12.77, "B2GP-PLYP-D3(BJ)": 13.6, "CCSD(T)": 13.33}, "Hartree–Fock_orbitals_[binding_eV,kinetic_eV,electrons]": [[15.1, 81.6, 2, "moved to the ionisation energy"], [16.0, 86.9, 2], [16.3, 70.0, 4], [16.7, 84.8, 2], [17.3, 77.1, 4], [17.9, 74.0, 6], [20.7, 69.4, 4], [21.7, 65.2, 4], [22.7, 65.2, 2], [35.4, 81.3, 2], [37.7, 84.7, 2], [40.1, 86.4, 2], [42.0, 105.6, 4], [68.5, 60.5, 4], [69.9, 59.9, 2], [96.5, 37.8, 2], [564.3, 794.7, 6], [715.0, 1013.4, 4]], "BEB_cross_section_Å²": {"15 eV": 0.0737, "20 eV": 0.852, "30 eV": 3.44, "50 eV": 6.48, "70 eV": 7.83, "100 eV": 8.54, "200 eV": 7.98, "500 eV": 5.33, "1000 eV": 3.41}, "its_peak": {"eV": 118, "Å²": 8.61}, "BEB_rate_coefficient_for_Maxwellian_electrons_m³_per_s": {"kT = 2 eV": {"value": 1.8e-17, "with_the_methods'_highest_and_lowest_ionisation_energies": [1.5e-17, 1.9e-17]}, "kT = 3 eV": {"value": 3e-16, "with_the_methods'_highest_and_lowest_ionisation_energies": [2.8e-16, 3.2e-16]}, "kT = 5 eV": {"value": 3.7e-15, "with_the_methods'_highest_and_lowest_ionisation_energies": [3.6e-15, 3.8e-15]}, "kT = 10 eV": {"value": 3.2e-14, "with_the_methods'_highest_and_lowest_ionisation_energies": [3.2e-14, 3.3e-14]}}, "on_G₀W₀'s_levels": {"G₀W₀_levels_[binding_eV,kinetic_eV,electrons,make-up]": [[13.1, 86.9, 2, "60% F 2p, 23% O 2p"], [13.9, 75.7, 2, "62% O 2p, 37% F 2p"], [13.9, 86.4, 2, "76% F 2p, 22% O 2p"], [14.2, 75.3, 4, "66% O 2p, 34% F 2p"], [14.2, 84.9, 2, "66% F 2p, 32% O 2p"], [14.9, 72.8, 2, "56% O 2p, 41% F 2p"], [15.2, 75.2, 4, "54% F 2p, 42% O 2p"], [15.5, 73.8, 2, "58% O 2p, 35% F 2p"], [18.3, 62.0, 4, "52% Ru 4d, 32% O 2p"], [18.3, 76.3, 2, "35% F 2p, 34% Ru 4d"], [18.7, 66.9, 4, "46% O 2p, 41% Ru 4d"], [30.6, 84.1, 2, "84% O 2s"], [31.9, 85.4, 4, "83% O 2s"], [35.8, 106.7, 4, "93% F 2s"], [61.2, 60.6, 6, "96% Ru 4p", "DFT's"], [84.7, 37.8, 2, "96% Ru 4s", "DFT's"], [527.1, 793.9, 6, "100% O 1s", "DFT's"], [673.6, 1012.9, 4, "100% F 1s", "DFT's"]], "BEB_cross_section_Å²": {"15 eV": 0.219, "20 eV": 1.94, "30 eV": 5.25, "50 eV": 8.78, "70 eV": 10.2, "100 eV": 10.8, "200 eV": 9.81, "500 eV": 6.42, "1000 eV": 4.07}, "its_peak": {"eV": 108, "Å²": 10.9}, "BEB_rate_coefficient_for_Maxwellian_electrons_m³_per_s": {"kT = 2 eV": 4.5e-17, "kT = 3 eV": 6.7e-16, "kT = 5 eV": 6.9e-15, "kT = 10 eV": 5e-14}, "agreement": "Its first level, at 13.11 eV, is within 1% of ωB97M-V's vertical ionisation energy. Its peak is 26% above that on Hartree–Fock's levels, and its rate at kT = 3 eV is 122% above theirs."}, "in_ωB97M-V": {"dipole_moment_D": 0.48, "mean_polarisability_Å³": 7.91}, "atoms_in_ωB97X-D3(BJ)_Å": "Ru 0.000 0.000 0.000; O 0.186 1.072 -1.215; O 1.357 -0.832 0.551; O -1.541 -0.222 0.644; F -0.343 -1.461 -1.144; F 0.312 1.268 1.362", "notes_on_the_results": {"doubts": ["In ωB97M-V, RuO3F2 is a mixture of spins (⟨S²⟩ is 0.54, against 0.00 for a pure singlet), and no energy is corrected for that.", "In ωB97M-V, RuO3F2⁺ at the neutral's structure is a mixture of spins (⟨S²⟩ is 1.35, against 0.75 for a pure doublet), and no energy is corrected for that."]}, "run_times": ["ωB97X-D3(BJ) relaxations of a neutral species, with its vibrations, and its single points in four functionals and with spin–orbit coupling, and its ions at that structure, its Hartree–Fock orbitals and its dipole in small fields, in PySCF (6 atoms): 1,526 s on 4 vCPUs (AMD EPYC).", "ωB97X-D3(BJ) single points of a neutral and its cation, with the neutral's Hartree–Fock orbitals and G0W0 levels, in PySCF (6 atoms): 166 s on 4 vCPUs (Intel Xeon)."]}